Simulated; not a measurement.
{"formula": "La2Zn2Sn", "space_group": "P4/mbm", "property": "plasma frequency and Fermi velocity", "method": {"name": "r²SCAN", "program": "The DFT code and BoltzTraP2 26.3.1", "known_error": "In our tests on 28 metals, its plasma frequencies missed the measured ones by 13% in the median and were mostly too high, most of all in the magnets Fe and FeSn, at 1.7 and 2.6 times the measured."}, "notes": ["BoltzTraP2 interpolated the bands from 210 irreducible k-points. The sums over the Fermi surface are at 300 K, without spin–orbit coupling. The plasma frequency is Drude's, unscreened. All electrons are taken to have one mean free path λ, which isn't calculated. Correlations that make electrons heavier are left out."], "values": {"plasma_frequency_eV": 3.19, "rms_fermi_velocity_1e5_m_per_s": 4.52, "resistivity_times_mean_free_path_1e-16_ohm_m2": 23.6, "lowest_plasma_frequency_eV": 3.07, "highest_plasma_frequency_eV": 3.26, "resistivity_times_mean_free_path_along_best_axis_1e-16_ohm_m2": 22.5, "resistivity_times_mean_free_path_along_worst_axis_1e-16_ohm_m2": 24.2}, "structure": {"cell": {"a": 7.333, "c": 4.773}, "sites": [["La", "4g", 0.1748, 0.6748, 0], ["Zn", "4h", 0.3789, 0.8789, 0.5], ["Sn", "2b", 0, 0, 0.5]], "relaxed_in": "r²SCAN", "starting_structure": "a calculated one from the Alexandria database"}, "ground_state": {"method": "r²SCAN", "program": "dft", "energy_above_hull_meV_per_atom": 77, "magnetic_order": "none"}, "notes_on_the_results": {"notes": ["The plasma frequency is 3.26 eV in the ab plane and 3.07 along c, with a root mean square of 3.19. On their own k-mesh, these sums have 0.49 states per eV and atom at the Fermi level.", "The resistivity times λ is 24.2 × 10⁻¹⁶ Ω m² in the ab plane and 22.5 along c, with a harmonic mean of 23.6."]}, "run_times": {"this_property": ["r²SCAN single point with band energies (10 atoms, 180 k-points, bands at 42 k-points): 30 s on 4 vCPUs (Intel Xeon).", "r²SCAN single point with band energies, 4 runs (10 atoms, 180 k-points): from 7 s (bands at 96 k-points) to 48 s (bands at 320 k-points) on 16 vCPUs, summing to 74 s.", "BoltzTraP2, band interpolation and Boltzmann transport, 3 runs (10 atoms, 7 bands): from 3 s (42 irreducible k-points) to 4 s (210 irreducible k-points) on 4 vCPUs (Intel Xeon), summing to 11 s.", "Together these used 22 vCPU-minutes."]}}